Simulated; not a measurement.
{"formula": "Li3Cr4O8", "space_group": "R-3m", "property": "relaxed structure and formation energy", "method": {"name": "r²SCAN+U (U = 1 eV on Cr)", "program": "dft", "known_error": "On oxides and halides with a U in our tests, it missed measured formation enthalpies by 0.03 eV per atom and volumes by 1% on average. Its competing phases and elements may have used any of our builds. Put on one zero, their energies agreed within 0.13 meV per atom in nine of ten, but about one magnetic run in fifty ended in another state."}, "notes": ["A learned potential took the relaxation's first steps, and DFT finished it. No distortion of lower symmetry was looked for, except any that an order of spins or orbitals brings, so the crystal may be unstable against one.", "The hull is built from a list of measured and predicted phases of these elements, in the same method. Most of those were relaxed by a learned potential and then loosely by DFT, which in a few left the potential's cell as it was.", "The energies of the metals with a U, and of O₂, F₂ and Cl₂, each have a shift that is fitted to measured formation enthalpies.", "A label such as Cr1 counts that element's sites, in the structure's order.", "The formation energy is relative to bcc Li, Cr's fitted energy and O₂'s fitted energy.", "Our list of phases has no other structure of this formula, so none was compared.", "The relaxed crystal is itself among the listed phases, one from the Materials Project.", "Its gap is called direct or indirect in the zone of the magnetic cell, which is twice as large as the crystal's primitive cell and folds its bands.", "In our tests on oxides, the gap in r²SCAN with a U missed measured ones by 0.5 eV on average, and was about as often too wide as too narrow.", "r²SCAN+U can choose the wrong magnetic order, or give one to a crystal that really has none."], "caution": "Some of these results are doubtful; see the notes after them.", "structure": {"cell": {"a": 5.794, "c": 14.407}, "sites": [["Li", "9d", 0.5, 0, 0.5], ["Cr", "3a", 0, 0, 0], ["Cr", "9e", 0.5, 0, 0], ["O", "6c", 0, 0, 0.2582], ["O", "18h", 0.1607, 0.8393, 0.0718]], "relaxed_in": "r²SCAN+U (U = 1 eV on Cr)", "before_relaxation": {"source": "a calculated one from the Materials Project", "space_group": "R-3m", "cell": {"a": 5.902, "c": 14.701}, "sites": [["Li", "9d", 0.5, 0, 0.5], ["Cr", "3a", 0, 0, 0], ["Cr", "9e", 0.5, 0, 0], ["O", "6c", 0, 0, 0.2585], ["O", "18h", 0.1596, 0.8404, 0.0717]]}}, "values": {"formation_energy_eV_per_atom": -2.311, "energy_above_hull_meV_per_atom": 40, "band_gap_eV": 0.48, "gap_is_direct": false, "least_direct_gap_eV": 0.53, "density_g_per_cm3": 4.24, "volume_Å3_per_atom": 9.31, "magnetic_order": "antiferromagnetic", "kind_of_order_is_decided_in_this_method": true, "net_moment_μB_per_formula_unit": 0.0, "dimensions_of_bonding": 3, "is_polar": false, "nearest_neighbours_Å": {"Cr–O": 1.92, "Li–O": 2.13}, "neighbours": {"Li": "6 O (2 at 2.13 and 4 at 2.14 Å) [LiO₆ octahedron, angles 82 to 98°]", "Cr1": "6 O at 1.92 Å [CrO₆ octahedron, angles 86 to 94°]", "Cr2": "6 O at 1.99 Å [CrO₆ octahedron, angles 82 to 98°]", "O1": "3 Cr at 1.99 Å and 3 Li at 2.13 Å", "O2": "3 Cr (1 at 1.92 and 2 at 1.99 Å) and 2 Li at 2.14 Å"}, "shortest_distances_of_other_pairs_Å": {"Li–Li": 2.9, "Cr–Cr": 2.9, "Li–Cr": 2.93}, "lowest_mixture_of_other_formulas": [{"formula": "LiCrO2", "space_group": "R-3m", "share_of_atoms": 0.622, "formation_energy_eV_per_atom": -2.41, "structure_is_from": "the Materials Project"}, {"formula": "Cr2O3", "space_group": "R-3c", "share_of_atoms": 0.222, "formation_energy_eV_per_atom": -2.375, "structure_is_from": "the Materials Project"}, {"formula": "Li2CrO4", "space_group": "R-3", "share_of_atoms": 0.156, "formation_energy_eV_per_atom": -2.08, "structure_is_from": "the Materials Project"}], "energy_above_that_mixture_meV_per_atom": 40}, "notes_on_the_results": {"notes": ["Through its 6 O, Li shares edges with 4 Li and 6 Cr, and corners with 6 Cr. Through its 6 O, Cr1 shares edges with 6 Li and 6 Cr. Through its 6 O, Cr2 shares edges with 4 Li and 6 Cr, and corners with 6 Li.", "In its magnetic order, a distortion shifts atoms by up to 0.03 Å, which is averaged out in the structure that is given.", "Occupations of the d shells' natural orbitals, out of 1 for each spin, with U = 1 eV on Cr: Cr1, majority 0.98 × 2, 0.41 × 2, 0.40 and minority 0.33 × 2, 0.17, 0.14 × 2; Cr2, majority 0.98 × 2, 0.96, 0.32, 0.31 and minority 0.25, 0.24, 0.10 × 3.", "The electrons with a U may settle in several states, and this is the lowest that a search found in this cell."]}, "run_times": {"relaxation_and_ground_state": ["r²SCAN+U single point, 32 runs: from 5 s (15 atoms, 108 k-points, spin-polarised, light settings) to 3.0 min (15 atoms, 784 k-points, spin-polarised) on 4 vCPUs, summing to 15 min.", "r²SCAN+U single point, 4 runs (30 atoms, spin-polarised): from 5 s (64 k-points, light settings) to 88 s (392 k-points) on 16 vCPUs, summing to 1.9 min.", "r²SCAN+U single point, 2 runs (30 atoms, spin-polarised): 4 s (54 k-points, light settings) and 5 s (392 k-points) on one H100 GPU.", "r²SCAN+U search for the lowest filling of the orbitals, 3 runs (spin-polarised, light settings): from 15 s (30 atoms, 8 k-points) to 2.3 min (15 atoms, 16 k-points) on 4 vCPUs (Intel Xeon Platinum 8488C), summing to 3.1 min.", "r²SCAN+U relaxation, 5 runs (spin-polarised): from 18 s (15 atoms, 5×5×5 k-mesh, 7 steps) to 1.8 min (15 atoms, 7×7×7 k-mesh, 6 steps) on 4 vCPUs (Intel Xeon), summing to 6.5 min.", "r²SCAN+U relaxation (15 atoms, 5×5×5 k-mesh, spin-polarised, 7 steps): 5 s on one H100 GPU.", "r²SCAN+U single point with band energies (30 atoms, 392 k-points, bands at 149 k-points, spin-polarised): 2.4 min on 16 vCPUs (Intel Xeon).", "r²SCAN+U single point with band energies (30 atoms, 392 k-points, bands at 31 k-points, spin-polarised): 6 s on one H100 GPU.", "Together these used 2.7 vCPU-hours and 20 s of an H100."]}}